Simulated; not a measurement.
{"formula": "Na3MgIn3Cl8", "space_group": "R-3m", "property": "spin–orbit splittings at the band edges", "method": {"name": "r²SCAN with spin–orbit coupling", "program": "dft", "known_error": "In our tests on 11 semiconductors with no atom heavier than tellurium, r²SCAN's split-off energies were typically 5% under the measured ones (in Carrier and Wei, arXiv:cond-mat/0403409), while its gaps are usually too narrow, and its spin splittings have had only one test against measurement (Sakano et al., arXiv:1205.3005)."}, "notes": ["The bands, and so the gap, were made self-consistent with spin–orbit coupling, with no atom moved.", "The crystal has an inversion, which with time reversal keeps every level twofold, so no band's spins are split.", "Coordinates of k are in the reciprocal axes of the conventional cell.", "The remaining notes are on the crystal's structure and ground state.", "The gap of a halide in r²SCAN+rVV10 is typically 25 to 35% too narrow, by our tests."], "structure": {"cell": {"a": 7.91, "c": 22.26}, "sites": [["Na", "9d", 0.5, 0, 0.5], ["Mg", "3b", 0, 0, 0.5], ["In", "9e", 0.5, 0, 0], ["Cl", "6c", 0, 0, 0.2359], ["Cl", "18h", 0.1522, 0.8478, 0.5647]], "relaxed_in": "r²SCAN+rVV10", "starting_structure": "a calculated one from the Alexandria database"}, "values": {"r²SCAN_gap_without_the_coupling_eV": 2.58, "r²SCAN_gap_with_the_coupling_eV": 2.57, "valence_top_at": "zone-boundary point k = (0, 0, 1.5)", "conduction_bottom_at": "Γ", "valence_spin_splitting_meV": 0, "valence_spin_splitting_coefficient_α_eV_Å": 0, "conduction_spin_splitting_meV": 0, "conduction_spin_splitting_coefficient_α_eV_Å": 0}, "ground_state": {"method": "r²SCAN+rVV10", "program": "dft", "energy_above_hull_meV_per_atom": 52, "magnetic_order": "none"}, "notes_on_the_results": {"notes": ["Without the coupling, the valence edge at the zone-boundary point k = (0, 0, 1.5) has three levels within 123 meV. With it, the second pair of levels there lies 122 meV lower than the first, and the third 124 meV lower. The closest fit to one threefold level has a split-off energy of 3.3 meV. That doesn't count as a value, since unrelated levels can fit so small an energy by chance.", "Without the coupling, the conduction edge isn't a threefold level that lies clear of the other bands, so it gets no split-off energy."]}, "run_times": {"this_property": ["r²SCAN single point, 2 runs (15 atoms): 8 s (25 k-points) and 17 s (100 k-points) on 4 vCPUs (Intel Xeon).", "r²SCAN single point with band energies (15 atoms, 25 k-points, bands at 38 k-points): 7 s on 16 vCPUs (Intel Xeon).", "r²SCAN single point with band energies (15 atoms, 25 k-points, bands at 6 k-points): 11 s on 4 vCPUs (Intel Xeon).", "r²SCAN+SOC single point with band energies (15 atoms, 25 k-points, with a search for the band edges over many further k-points): 26 s on 16 vCPUs (Intel Xeon).", "Together these used 11 vCPU-minutes."]}}